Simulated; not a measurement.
{"formula": "BaC2", "space_group": "I4/mmm", "property": "an error bar on a formation energy", "method": {"name": "BEEF-vdW's ensemble, starting from the crystal as relaxed in r²SCAN", "program": "VASP 6.6.1", "settings": {"compare": "elements"}, "run_in": "BEEF-vdW", "as_run": ["Energies in BEEF-vdW, by VASP. Each spread is one standard deviation over its ensemble of functionals, with the structures and densities held.", "The crystal was relaxed again in BEEF-vdW, and its volume grew by 2.2%."], "by_quantity": ["formation energy: BEEF-vdW, with its ensemble's spread"], "in_general": "The crystal, its elements and competing phases are relaxed in BEEF-vdW, which has an ensemble of variants (Wellendorff et al., 2012). All variants are GGAs with the same dispersion, so their spread misses shared errors. Of our 124 nonmagnetic compounds, 65% had a measured enthalpy within one spread. BEEF-vdW's formation enthalpies averaged 0.18 eV per atom too shallow for insulators, 0.12 for carbides, nitrides and borides, and about right for intermetallics. VASP gives the energies, their parts, forces and stresses, and ASE makes the ensemble's members from the parts. Our own scripts step the structures to their minima, take differences between phases, and work out the members' spread and shares."}, "notes": ["Energies in BEEF-vdW, by VASP. Each spread is one standard deviation over its ensemble of functionals, with the structures and densities held.", "It wasn't set against any competing phase."], "structure": {"cell": {"a": 4.378, "c": 7.243}, "sites": [["Ba", "2a", 0, 0, 0], ["C", "4e", 0, 0, 0.4134]], "relaxed_in": "r²SCAN", "starting_structure": "a calculated one from the Materials Project"}, "values": {"formation_energy_in_BEEF-vdW_in_eV_per_atom": -0.087, "spread_of_the_formation_energy_over_BEEF-vdW's_ensemble_in_eV_per_atom": 0.172}, "notes_on_the_results": {"notes": ["The crystal was relaxed again in BEEF-vdW, and its volume grew by 2.2%.", "Formation energy: −0.087 eV per atom, with a spread of 0.172, from bcc Ba (space group Im-3m) and graphite (space group P6_3/mmc)."], "on_the_method": {"uncertainty_of_the_calculation": {"formation energy": "0.17 eV per atom"}}}, "run_times": {"this_calculation": ["VASP, BEEF-vdW single point, 2 runs (3 atoms): 9 s (75 k-points, light settings) and 19 s (256 k-points) on 16 vCPUs.", "The learned potential PET-OMat, finite-difference Hessian to precondition DFT's relaxation (3 atoms): 12 s on 4 vCPUs (Intel Xeon).", "VASP, BEEF-vdW relaxation (3 atoms, 75 k-points, 4 steps): 41 s on 16 vCPUs (AMD EPYC).", "VASP, BEEF-vdW single point with its error ensemble, 3 runs: from 15 s (1 atom, 12×12×12 k-mesh) to 32 s (4 atoms, 3,872 k-points) on 16 vCPUs (AMD EPYC), summing to 67 s.", "Together these used 37 vCPU-minutes."]}}